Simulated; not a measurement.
{"material": "amorphous SiO₂/largely crystalline HfO₂ with an oxide layer of 75% Ho and 25% Ge", "family": "dipole layers between amorphous silica and largely crystalline hafnia", "design": {"dopant": "Ho", "codopant": "Ge", "share": 25}, "added_cations_1e14_per_cm2": {"Ge": 1.81, "Ho": 5.44}, "method": "Learned potentials made this structure. NEP89 quenched the two films, and PET-MAD relaxed them, and then, with every mass set to 25 u, melted the middle of the stack at 5000 K, held it at 3200 K for 4.5 ps, cooled it to 1400 K in 9 ps and then to 100 K, and relaxed it. r²SCAN in our DFT code at 500 eV (PAW, Γ point, dipole correction) then relaxed it for up to 12 steps, towards 0.12 eV/Å. Atoms tagged 0 stayed where the potentials put them, and those tagged 2 moved as one body. The undoped stacks' and crystalline oxides' values were calculated beforehand in our DFT code, with the same PAW files. A threshold shift is the vacuum step of a blank, which is the same stack with a layer of HfO₂, less this stack's. The learned potential is poor for open 4f shells, so it melted Y in place of Ho, and only the DFT relaxation tells the two apart. There Ho is trivalent, with its 4f electrons held in the core, so their levels are left out of the gap.", "check_against_measurements": "This method missed its check: for six elements, differences between mean shifts were 0.32 V off, where 0.25 was allowed and predicting no change gives 0.44. That supports a large change's direction, and not its size. The other quantities are unchecked. No measured shift was compared for Ge. No measured shift was compared for Ho.", "limits": "There is no silicon channel, gate metal or fixed charge, and the layer was put at the interface by hand. The potentials have no explicit long-range electrostatics. PET-MAD's energies favour large dipoles more than r²SCAN's do, so it probably exaggerates differences between layers. The slab's free faces can set its gap. The melt's height is fixed by an assumed volume for each oxide, which the added thickness mostly repeats.", "note": "This is one small glass. Its step scatters from glass to glass by 0.6 to 1.2 V, depending on the layer, so only the mean of many is a prediction. A state's shares are as our DFT code divides it among the atoms, and another division would give other shares.", "caution": "Some of these results are doubtful; see the notes after them.", "zero_of_the_shifts": "The blank only adds HfO₂ to HfO₂, which should shift nothing, yet its vacuum step lies 0.26 ± 0.05 V from that of the stack with no layer, for an unknown cause. So the zero of these shifts is unsure by about that much, and those from the blank were mostly more negative than the measured ones.", "threshold_shift_of_all_cells_V": {"mean": -0.332, "standard_error": 0.077, "cells": 127, "mean_from_the_stack_with_no_layer": -0.067}, "r2SCAN": {"vacuum_step_hafnia_less_silica_eV": -0.007, "slab_gap_eV": 2.878, "highest_filled_state_shares": {"Si": 0.0, "O": 0.96, "Hf": 0.04, "Ge": 0.0, "Ho": 0.0}, "lowest_empty_state_shares": {"Si": 0.06, "O": 0.58, "Hf": 0.0, "Ge": 0.35, "Ho": 0.01}, "threshold_shift_V": -1.385, "largest_force_left_eV_per_angstrom": 0.118, "dopants": {"Ge": {"effective_coordination_number": 4.2, "oxygen_bond_angstrom": 1.78, "share_of_its_oxygens_on_Si": 0.56, "share_of_its_oxygens_on_Hf": 0.33}, "Ho": {"effective_coordination_number": 6.37, "oxygen_bond_angstrom": 2.316, "share_of_its_oxygens_on_Si": 0.32, "share_of_its_oxygens_on_Hf": 0.71}}, "Si_O_Si_bridges": 42, "oxygens_on_one_Si": 12, "O_O_bonds": 0}, "structure_from_the_learned_potentials": {"cell_angstrom": [10.5, 10.5, 29.0], "elements": "Si O O O O O O O O O Si Si O Si O O O O O Si O O Si Si Si O O Si O O O O O Si Si Si Si O O O Si O Si O O Si O Si O O O O O O O Si Si O O Si O Si Si O O Si O O O O O Si Hf Hf O Hf Hf O O O Hf O Hf O O O O O O O O O O O Hf Hf O O O O O O O O O O O Hf O O O Hf O Hf Hf O Hf O O Hf O Hf Hf O O Hf O O Hf O O Hf Hf O Hf O O O Hf O Hf O O Hf O Ge O O Ho O O O Ho Ho O Ho Ho O O Ge Ho O O O O", "tags": "010010000000111110100001100110100011110101010110101010110010011000011110111212122212222222211122112221121221121212111212122211122111212111121221111111111111111111111", "positions_angstrom": [[1.001, 0.464, 6.31], [0.419, 0.011, 10.926], [0.733, 9.462, 5.683], [10.414, 1.648, 5.968], [2.919, 0.268, 12.61], [9.079, 9.995, 8.647], [3.467, 5.588, 7.522], [7.79, 6.24, 5.322], [2.524, 7.428, 5.697], [0.857, 7.606, 7.635], [3.625, 1.691, 6.774], [9.263, 5.832, 5.904], [1.567, 3.838, 14.117], [3.835, 9.713, 11.812], [5.315, 4.574, 10.767], [9.687, 4.704, 11.733], [6.582, 6.767, 12.002], [1.061, 4.887, 7.871], [4.048, 6.285, 11.988], [0.24, 6.236, 8.264], [2.949, 3.075, 7.26], [9.174, 3.035, 8.001], [0.988, 7.881, 6.032], [5.371, 6.17, 11.02], [4.115, 3.452, 10.695], [4.939, 6.402, 5.374], [7.831, 2.153, 5.944], [3.053, 3.31, 13.754], [0.128, 6.391, 9.851], [4.55, 7.909, 7.454], [4.839, 2.15, 10.043], [6.599, 3.22, 8.001], [0.977, 0.293, 7.916], [2.572, 4.368, 8.134], [8.308, 3.908, 11.314], [2.298, 0.496, 14.078], [10.297, 6.195, 11.426], [7.507, 8.906, 10.472], [10.41, 6.859, 5.312], [2.808, 8.456, 11.61], [3.802, 6.824, 6.489], [8.286, 2.522, 10.371], [9.294, 2.764, 6.378], [7.836, 4.759, 9.923], [5.089, 1.95, 6.106], [7.714, 8.047, 11.839], [2.954, 4.05, 9.687], [7.906, 3.385, 8.979], [3.465, 3.179, 12.159], [3.947, 0.714, 8.007], [4.02, 4.384, 14.484], [9.305, 6.053, 7.529], [0.761, 0.918, 14.071], [6.349, 5.993, 7.484], [9.179, 7.309, 11.841], [7.404, 2.468, 13.874], [7.565, 9.588, 8.978], [6.233, 4.165, 5.547], [2.997, 7.192, 14.064], [6.339, 5.727, 5.877], [6.504, 0.295, 8.752], [4.952, 0.705, 9.287], [2.682, 7.112, 12.474], [2.498, 0.951, 5.862], [7.126, 8.416, 7.959], [6.422, 2.822, 6.414], [9.533, 4.225, 5.652], [7.428, 3.653, 12.664], [5.451, 7.072, 9.712], [1.225, 6.419, 12.208], [4.356, 10.138, 10.337], [5.906, 7.376, 8.189], [2.035, 3.482, 18.912], [9.18, 2.83, 19.476], [7.666, 9.051, 13.1], [8.92, 7.034, 23.259], [5.16, 8.645, 19.377], [1.916, 8.288, 21.675], [3.63, 9.87, 20.092], [1.919, 0.314, 21.87], [3.668, 9.7, 22.159], [5.418, 8.288, 21.677], [5.406, 2.911, 19.433], [0.172, 5.884, 23.683], [3.668, 3.077, 23.63], [8.919, 5.562, 21.873], [0.169, 8.324, 23.632], [5.417, 3.038, 21.674], [7.165, 3.076, 23.629], [7.168, 8.327, 23.634], [3.67, 0.637, 23.683], [4.095, 6.542, 16.307], [3.855, 4.298, 19.82], [7.753, 9.52, 17.732], [3.669, 4.449, 22.158], [0.169, 9.699, 22.161], [5.575, 4.297, 17.872], [2.064, 2.754, 17.042], [0.169, 3.076, 23.628], [7.168, 0.637, 23.688], [1.919, 3.039, 21.674], [6.975, 9.403, 20.132], [0.062, 4.53, 19.412], [3.669, 5.886, 23.686], [1.338, 7.352, 16.637], [8.918, 8.288, 21.677], [5.421, 0.313, 21.869], [0.452, 9.138, 16.708], [1.82, 10.359, 17.733], [5.418, 5.563, 21.87], [0.161, 4.83, 16.294], [7.168, 9.699, 22.163], [3.439, 1.88, 19.121], [1.92, 7.034, 23.257], [1.918, 0.362, 19.608], [3.886, 7.177, 19.674], [7.814, 0.909, 17.079], [8.918, 0.312, 21.874], [4.367, 9.381, 17.547], [5.419, 1.784, 23.257], [9.91, 8.1, 18.202], [8.918, 1.785, 23.258], [5.418, 7.034, 23.259], [7.167, 5.888, 23.683], [0.645, 2.039, 19.485], [3.958, 8.591, 15.808], [5.927, 1.598, 17.923], [0.169, 0.637, 23.684], [1.92, 1.786, 23.257], [6.568, 1.186, 13.284], [2.253, 5.32, 17.974], [4.295, 5.923, 18.297], [7.167, 4.45, 22.158], [0.23, 9.841, 20.088], [0.17, 4.45, 22.158], [9.804, 0.561, 16.394], [8.63, 0.939, 19.089], [7.269, 3.622, 19.882], [8.84, 9.424, 19.451], [1.921, 5.564, 21.867], [7.3, 4.392, 16.823], [3.665, 8.328, 23.629], [8.918, 3.038, 21.675], [0.042, 6.015, 17.856], [4.736, 10.442, 15.161], [6.112, 10.043, 14.062], [5.808, 8.191, 14.988], [7.013, 5.763, 15.429], [7.631, 7.737, 16.456], [8.959, 2.104, 14.156], [8.536, 5.842, 17.583], [8.694, 2.942, 17.437], [0.202, 2.64, 15.602], [3.786, 1.11, 16.927], [5.978, 7.209, 18.143], [2.172, 5.516, 15.595], [9.287, 10.35, 14.135], [9.581, 8.552, 15.38], [2.3, 9.776, 15.205], [0.073, 10.486, 9.335], [5.318, 6.127, 14.225], [6.878, 2.999, 15.333], [5.107, 9.305, 12.705], [7.387, 10.379, 15.342], [3.14, 1.856, 14.572]]}, "structure_after_r2SCAN": {"cell_angstrom": [10.5, 10.5, 29.0], "elements": "Si O O O O O O O O O Si Si O Si O O O O O Si O O Si Si Si O O Si O O O O O Si Si Si Si O O O Si O Si O O Si O Si O O O O O O O Si Si O O Si O Si Si O O Si O O O O O Si Hf Hf O Hf Hf O O O Hf O Hf O O O O O O O O O O O Hf Hf O O O O O O O O O O O Hf O O O Hf O Hf Hf O Hf O O Hf O Hf Hf O O Hf O O Hf O O Hf Hf O Hf O O O Hf O Hf O O Hf O Ge O O Ho O O O Ho Ho O Ho Ho O O Ge Ho O O O O", "tags": "010010000000111110100001100110100011110101010110101010110010011000011110111212122212222222211122112221121221121212111212122211122111212111121221111111111111111111111", "positions_angstrom": [[1.001, 0.464, 6.31], [0.338, -0.039, 10.954], [0.733, 9.462, 5.683], [10.414, 1.648, 5.968], [3.085, 0.372, 12.339], [9.079, 9.995, 8.647], [3.467, 5.588, 7.522], [7.79, 6.24, 5.322], [2.524, 7.428, 5.697], [0.857, 7.606, 7.635], [3.625, 1.691, 6.774], [9.263, 5.832, 5.904], [1.748, 3.955, 13.923], [3.931, 9.683, 11.675], [5.405, 4.572, 10.617], [9.766, 4.686, 11.679], [6.64, 6.752, 11.946], [1.061, 4.887, 7.871], [4.082, 6.233, 11.862], [0.24, 6.236, 8.264], [2.949, 3.075, 7.26], [9.174, 3.035, 8.001], [0.988, 7.881, 6.032], [5.429, 6.149, 10.964], [4.201, 3.462, 10.603], [4.939, 6.402, 5.374], [7.831, 2.153, 5.944], [3.22, 3.382, 13.63], [0.162, 6.414, 9.837], [4.55, 7.909, 7.454], [4.882, 2.129, 9.99], [6.599, 3.22, 8.001], [0.977, 0.293, 7.916], [2.572, 4.368, 8.134], [8.362, 3.949, 11.272], [2.427, 0.588, 13.796], [10.361, 6.184, 11.41], [7.544, 8.863, 10.426], [10.41, 6.859, 5.312], [2.862, 8.456, 11.538], [3.802, 6.824, 6.489], [8.286, 2.537, 10.367], [9.294, 2.764, 6.378], [7.907, 4.785, 9.871], [5.089, 1.95, 6.106], [7.778, 8.02, 11.785], [2.985, 4.05, 9.663], [7.906, 3.385, 8.979], [3.602, 3.2, 12.06], [3.947, 0.714, 8.007], [4.228, 4.409, 14.358], [9.305, 6.053, 7.529], [0.92, 1.083, 13.755], [6.349, 5.993, 7.484], [9.228, 7.275, 11.81], [7.511, 2.522, 13.703], [7.565, 9.588, 8.978], [6.233, 4.165, 5.547], [3.144, 7.203, 13.928], [6.339, 5.727, 5.877], [6.504, 0.295, 8.752], [4.972, 0.69, 9.251], [2.759, 7.095, 12.375], [2.498, 0.951, 5.862], [7.126, 8.416, 7.959], [6.422, 2.822, 6.414], [9.533, 4.225, 5.652], [7.415, 3.788, 12.579], [5.466, 7.102, 9.7], [1.292, 6.417, 12.155], [4.412, 10.026, 10.18], [5.906, 7.376, 8.189], [2.3, 3.684, 18.616], [9.48, 2.987, 19.096], [7.786, 9.102, 12.966], [9.22, 7.285, 22.822], [5.458, 8.848, 18.992], [2.217, 8.539, 21.238], [3.94, 10.114, 19.665], [2.22, 0.565, 21.433], [3.969, 9.951, 21.722], [5.719, 8.539, 21.24], [5.668, 3.072, 19.06], [0.472, 6.135, 23.246], [3.969, 3.328, 23.193], [9.22, 5.813, 21.436], [0.47, 8.575, 23.195], [5.718, 3.289, 21.237], [7.465, 3.327, 23.192], [7.469, 8.578, 23.198], [3.971, 0.888, 23.246], [4.336, 6.648, 16.058], [4.136, 4.5, 19.483], [8.023, 9.663, 17.36], [3.97, 4.7, 21.722], [0.47, 9.95, 21.724], [5.778, 4.439, 17.516], [2.317, 3.044, 16.707], [0.47, 3.327, 23.191], [7.468, 0.888, 23.251], [2.22, 3.29, 21.237], [7.252, 9.664, 19.719], [0.335, 4.713, 19.139], [3.97, 6.138, 23.249], [1.604, 7.506, 16.326], [9.219, 8.54, 21.24], [5.721, 0.564, 21.432], [0.713, 9.286, 16.319], [2.116, 10.59, 17.277], [5.718, 5.814, 21.433], [0.369, 5.001, 16.049], [7.469, 9.95, 21.726], [3.704, 2.088, 18.732], [2.221, 7.285, 22.82], [2.205, 0.537, 19.175], [4.155, 7.417, 19.342], [8.047, 1.075, 16.736], [9.218, 0.563, 21.437], [4.611, 9.551, 17.206], [5.72, 2.035, 22.82], [10.168, 8.269, 17.834], [9.219, 2.036, 22.822], [5.719, 7.285, 22.822], [7.468, 6.138, 23.246], [0.926, 2.209, 19.087], [4.112, 8.697, 15.537], [6.176, 1.714, 17.605], [0.47, 0.888, 23.247], [2.221, 2.037, 22.82], [6.688, 1.263, 13.04], [2.482, 5.547, 17.741], [4.558, 6.102, 18.037], [7.468, 4.701, 21.722], [0.525, 10.042, 19.645], [0.47, 4.701, 21.721], [10.031, 0.7, 16.018], [8.912, 1.113, 18.7], [7.563, 3.812, 19.374], [9.117, 9.6, 19.066], [2.222, 5.815, 21.43], [7.575, 4.535, 16.61], [3.966, 8.578, 23.192], [9.219, 3.289, 21.238], [0.292, 6.215, 17.582], [4.874, 10.533, 14.857], [6.284, 10.104, 13.832], [5.994, 8.273, 14.788], [7.264, 5.828, 15.167], [7.88, 7.864, 16.149], [9.101, 2.233, 13.85], [8.774, 6.024, 17.313], [9.035, 3.091, 17.039], [0.378, 2.791, 15.346], [4.064, 1.291, 16.591], [6.266, 7.358, 17.823], [2.41, 5.553, 15.445], [9.47, 10.505, 13.826], [9.826, 8.707, 15.026], [2.413, 9.784, 14.801], [0.075, 10.462, 9.343], [5.488, 6.183, 14.123], [7.06, 2.984, 15.205], [5.227, 9.295, 12.528], [7.585, 10.517, 15.047], [3.273, 1.904, 14.39]]}, "notes_on_the_results": {"known_limit": "Where our DFT code holds a lanthanide's 4f shell in the core, it uses pslibrary's PAW files with an added f projector. That projector was set by agreement with VASP, so a repeat in VASP isn't wholly independent. "}, "run_times": ["melt and quench of 2 cells with the learned potential PET-MAD, 64 runs (165 atoms): 2,125 to 6,753 s each on 4 vCPUs (AMD EPYC, Intel Xeon).", "r²SCAN relaxation in our DFT code, 128 runs (165 atoms): 125 to 867 s each on 16 vCPUs (AMD EPYC, Intel Xeon).", "HSE06 single point in our DFT code, 4 runs (165 atoms): 452 to 1,089 s each on 16 vCPUs (AMD EPYC, Intel Xeon)."]}